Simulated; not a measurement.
{"formula": "Sr2CaCu9", "space_group": "R-3m", "property": "optical response and colour of a metal", "method": {"name": "r²SCAN", "program": "dft", "known_error": "In our tests on 21 metals, its reflectance near 633 nm missed the measured one by 4 percentage points in the median, but by 19 to 28 in copper, TiN and AuAl₂, and in an earlier test by 38 in VN."}, "notes": ["The spectrum is that of independent particles, without local fields or spin–orbit coupling. The free electrons' damping isn't calculated, but taken as 0.1 eV. The transitions between bands are smeared by 0.1 eV, and their lifetimes, which would smooth peaks and dips, are left out.", "A reflectance is a flat surface's at normal incidence, and the colour is that of its mirror reflection in daylight. They and ε are means over polarisations. The film is free-standing and has that mean ε, and the sunlight is AM1.5G. The sphere is far smaller than the wavelength, and a value for a range is a mean over photon energy.", "r²SCAN puts the filled d bands of Cu too high, so any transitions from them begin too low, in a true metal by some tenths of an eV.", "The lowest plasmon is taken as the first energy at which ε₁ rises through zero with an ε₂ under 2, or under 5 if that zero is sharp. The strongest peak of energy loss can lie far higher. Over 8 eV ε₁ often grazes zero, so the plasmon can be many eV wide, and another zero could have counted. Its energy hasn't been tested against measurement."], "values": {"unscreened_plasma_energy_of_free_electrons_eV": 4.1, "least_unscreened_plasma_energy_over_polarisations_eV": 3.86, "polarisation_of_plasmon_and_onset": "along c", "lowest_plasmon_eV": 8.32, "interband_onset_eV": null, "reflectance_percent": {"450 nm": 55, "550 nm": 58, "633 nm": 67, "650 nm": 70}, "permittivity_at_633_nm": {"ε1": -9.0, "ε2": 9.0}, "interband_ε2": {"0.5 eV": 102, "0.75 eV": 68, "1 eV": 38, "1.25 eV": 21, "1.5 eV": 19, "2 eV": 9.0, "3 eV": 7.1, "5 eV": 5.4}, "plasmonic_quality_−ε1/ε2_at_633_nm": 1.0, "colour_CIELAB": {"L*": 81, "a*": 4, "b*": 5, "C*": 6}, "sunlight_absorbed_by_an_opaque_piece_percent": 30, "daylight_through_a_10_nm_film_percent": 39, "width_of_hyperbolic_range_eV": 0.0, "absorption_of_a_small_sphere_in_water_um2_per_um3": {"400 to 700 nm": 28, "700 to 1350 nm": 3.9}, "mean_interband_ε2_from_800_to_2500_nm": 45}, "structure": {"cell": {"a": 5.225, "c": 25.592}, "sites": [["Sr", "6c", 0, 0, 0.1396], ["Ca", "3a", 0, 0, 0], ["Cu", "3b", 0, 0, 0.5], ["Cu", "6c", 0, 0, 0.3314], ["Cu", "18h", 0.1631, 0.8369, 0.4107]], "relaxed_in": "r²SCAN", "starting_structure": "a calculated one from the Alexandria database"}, "ground_state": {"method": "r²SCAN", "program": "dft", "energy_above_hull_meV_per_atom": 81, "magnetic_order": "none"}, "notes_on_the_results": {"notes": ["The free electrons' plasma energy is 4.10 eV (3.9 across c and 4.5 along c). The plasmon is given for light polarised along c, where the crystal conducts best. With the transitions between bands, the lowest plasmon lies at 8.32 eV, where that polarisation's ε₁ rises through zero and ε₂, with the free electrons' part, is 1.7.", "For light polarised along c, the ε₂ of the transitions between bands is already over 1 at 0.3 eV, the lowest energy that is looked at, so no onset is given. A clear window, in which it stays under 1 just above the plasmon, is looked for only where the plasmon lies under 5 eV.", "At 633 nm, depending on the polarisation, it reflects 69% across c and 63% along c, a contrast of 6 points.", "The absorption of a small sphere of it in water has no strong, clear peak between 0.5 and 5 eV, but rises to 87 μm² per μm³ by 5 eV. The sphere's plasmon needs ε₁ near −3.5 and a small ε₂."]}, "run_times": {"this_property": ["r²SCAN single point with independent-particle optics (12 atoms, 338 k-points, 169-point k-mesh for the optics, 177 bands, k·p interpolation between the k-points): 2.5 min on 4 vCPUs (Intel Xeon)."]}}